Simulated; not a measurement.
{"formula": "SrRhTeO6", "space_group": "P-31c", "property": "surface energy and band edges", "of": {"face": "(1 0 -1 2)", "termination": "4 O, with RhTe at 0.53 Å beneath it as cut"}, "method": {"name": "r²SCAN on a slab, with HSE06 for the band edges that are marked so", "program": "dft", "known_error": "Magnets with a gap are untested, and on ten faces of other crystals ionisation energies were on average 0.8 eV too low in r²SCAN and 0.4 eV off in HSE06, and up to 1.7 and 1.1 too low."}, "notes": ["The slab was started in the crystal's magnetic order, and no other was tried at the face.", "The band edges given are the crystal's own.", "The surface stress is rough: in our test on one face of a metal, it went from 0.8 to 1.9 N/m with the mesh and the thickness.", "The moments are sizes, for each element's outermost atoms, however deep those lie. Each is within a sphere whose radius is about 0.4 of its atom's shortest bond, so a change in that bond at the face changes the value by that alone.", "The cut breaks 5.4 Sr–O (2.52 to 2.55 Å), 2.7 Rh–O (2.02 Å) and 2.7 Te–O (1.93 Å) bonds per nm², for the two new faces together.", "The slab's atoms weren't shaken in DFT, so any distortion that orders the orbitals at the face may have been missed. In our tests with a U on six faces whose ions have a choice of orbitals, shaking lowered two surface energies, by 12 and 23%.", "The slab is bare and stoichiometric. A learned potential (PET-OMat) chose its cut and starting positions, from which r²SCAN relaxed it, with its middle held. A reconstruction may have been missed.", "The values leave out spin–orbit coupling.", "The remaining notes are on the crystal's structure and ground state.", "The magnetic orders were compared without spin–orbit coupling, which is strong on Rh, and can change which is lowest.", "r²SCAN can choose the wrong magnetic order, or give one to a crystal that really has none."], "caution": "Some of these results are doubtful; see the notes after them.", "values": {"surface_energy_J_per_m2": 0.87, "ionisation_energy_eV": 5.78, "electron_affinity_eV": 5.47, "ionisation_energy_hse06_eV": 6.34, "electron_affinity_hse06_eV": 4.54, "work_function_eV": 5.52, "gap_at_face_eV": 0.0, "tensile_surface_stress_averaged_over_directions_N_per_m": 0.9, "outer_atoms_move_out_from_slab_middle_A": {"O": {"least": -0.1, "greatest": 0.06}}, "moment_within_spheres_of_topmost_atoms_μB": {"Rh": 0.67}, "their_moment_within_spheres_in_the_crystal_μB": {"Rh": 0.51}}, "structure": {"cell": {"a": 5.209, "c": 10.8}, "sites": [["Sr", "2b", 0, 0, 0], ["Rh", "2c", "1/3", "2/3", 0.25], ["Te", "2d", "2/3", "1/3", 0.25], ["O", "12i", 0.0073, 0.3778, 0.6494]], "relaxed_in": "r²SCAN", "starting_structure": "a calculated one from the Alexandria database", "slab": {"atoms": 90, "thickness_A": 17.2, "surface_cell": {"a": 5.26, "b": 14.01, "gamma": 90.7}}}, "ground_state": {"method": "r²SCAN", "program": "dft", "energy_above_hull_meV_per_atom": 9, "magnetic_order": "ferromagnetic", "kind_of_order_is_decided_in_this_method": false}, "notes_on_the_results": {"notes": ["The slab has no gap. That may be because its faces have states of their own, but also because its d or f electrons have filled other orbitals than in the crystal, so all its values are doubtful.", "HSE06 was run on a mesh that is coarse for a slab with no gap, so its band edges are less sure.", "HSE06 changes the step in potential across the face by 0.5 eV, far more than usual, so its band edges are less sure.", "The remaining notes are on the crystal's structure and ground state.", "The magnetic order is undecided, since the lowest states are too close to rank with confidence.", "The gap depends on the order: in r²SCAN and on the same k-points, another state, with opposed spins and no net moment, has a gap that is 0.10 eV wider.", "A distortion to a lower symmetry strains the crystal by up to 1.5% and shifts atoms by up to 0.04 Å, which is averaged out in the structure that is given.", "Without a U, the gap in r²SCAN of a compound with moments on an open d shell can be several times too narrow."]}, "run_times": {"this_property": ["The learned potential PET-OMat, first guess at the structure, which DFT may not use (18 atoms): 11 s on 4 vCPUs (AMD EPYC).", "The learned potential PET-OMat, screening and relaxations of candidate slabs, 4 runs: from 1.8 min (at most 96 atoms, 1 face) to 7.6 min (at most 96 atoms, 12 faces) on 16 vCPUs (AMD EPYC), summing to 18 min.", "r²SCAN relaxation in a fixed cell, 8 runs (spin-polarised, cell with vacuum): from 50 s (36 atoms, 15 k-points, 9 steps) to 6.2 min (90 atoms, 28 k-points, 7 steps) on 16 vCPUs, summing to 27 min.", "r²SCAN single point, 12 runs (spin-polarised): from 28 s (36 atoms, 8 k-points, cell with vacuum) to 6.1 min (90 atoms, 44 k-points, cell with vacuum) on 16 vCPUs (AMD EPYC), summing to 24 min.", "HSE06 single point with band energies (18 atoms, 30 k-points, bands at 5 k-points, spin-polarised): 32 s on 16 vCPUs (AMD EPYC).", "r²SCAN single point with band energies (18 atoms, 30 k-points, bands at 1 k-point, spin-polarised): 12 s on 4 vCPUs (AMD EPYC).", "r²SCAN single point with band energies, 3 runs (spin-polarised): from 27 s (18 atoms, 75 k-points, bands at 1 k-point) to 7.9 min (90 atoms, 55 k-points, bands at 22 k-points, cell with vacuum) on 16 vCPUs, summing to 12 min.", "HSE06 single point, 3 runs (8 k-points, spin-polarised, cell with vacuum): from 3.5 min (36 atoms) to 12 min (54 atoms) on 16 vCPUs (AMD EPYC), summing to 23 min.", "Together these used 28 vCPU-hours.", "These runs were for 3 cuts of its faces together."]}}